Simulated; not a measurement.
{"formula": "NH4(HF)7F", "space_group": "P2_1/c", "property": "spin–orbit splittings at the band edges", "method": {"name": "r²SCAN with spin–orbit coupling", "program": "dft", "known_error": "In our tests on 11 semiconductors with no atom heavier than tellurium, r²SCAN's split-off energies were typically 5% under the measured ones (in Carrier and Wei, arXiv:cond-mat/0403409), while its gaps are usually too narrow, and its spin splittings have had only one test against measurement (Sakano et al., arXiv:1205.3005)."}, "notes": ["The bands, and so the gap, were made self-consistent with spin–orbit coupling, with no atom moved.", "The crystal has an inversion, which with time reversal keeps every level twofold, so no band's spins are split.", "Coordinates of k are in the reciprocal axes of the conventional cell.", "The remaining notes are on the crystal's structure and ground state.", "In a crystal of molecules, the gap in r²SCAN+rVV10 was typically 35 to 45% narrower than by G₀W₀ in our tests."], "structure": {"cell": {"a": 6.743, "b": 7.462, "c": 13.818, "beta": 105.85}, "sites": [["N", "4e", 0.0903, 0.1107, 0.1648], ["H", "4e", 0.0193, 0.6634, 0.3047], ["H", "4e", 0.0446, 0.1736, 0.438], ["H", "4e", 0.0606, 0.522, 0.6495], ["H", "4e", 0.0895, 0.1759, 0.0996], ["H", "4e", 0.2041, 0.5789, 0.9346], ["H", "4e", 0.2321, 0.1243, 0.2148], ["H", "4e", 0.3149, 0.706, 0.2366], ["H", "4e", 0.3744, 0.0852, 0.8465], ["H", "4e", 0.3822, 0.6572, 0.5399], ["H", "4e", 0.4318, 0.0008, 0.6614], ["H", "4e", 0.4859, 0.1716, 0.5652], ["F", "4e", 0.0025, 0.2129, 0.9589], ["F", "4e", 0.0843, 0.5057, 0.8985], ["F", "4e", 0.2185, 0.7213, 0.7588], ["F", "4e", 0.2379, 0.1051, 0.8046], ["F", "4e", 0.3716, 0.6884, 0.9789], ["F", "4e", 0.3725, 0.1483, 0.6013], ["F", "4e", 0.4082, 0.5519, 0.5843], ["F", "4e", 0.4806, 0.6069, 0.2037]], "relaxed_in": "r²SCAN+rVV10", "starting_structure": "a calculated one from the Materials Project"}, "values": {"r²SCAN_gap_without_the_coupling_eV": 8.42, "r²SCAN_gap_with_the_coupling_eV": 8.42, "valence_top_at": "zone-boundary point k = (0.5, 0, 0)", "conduction_bottom_at": "Γ", "valence_spin_splitting_meV": 0, "valence_spin_splitting_coefficient_α_eV_Å": 0, "conduction_spin_splitting_meV": 0, "conduction_spin_splitting_coefficient_α_eV_Å": 0}, "ground_state": {"method": "r²SCAN+rVV10", "program": "dft", "energy_above_hull_meV_per_atom": 1, "magnetic_order": "none"}, "notes_on_the_results": {"notes": ["Without the coupling, neither edge is a threefold level that lies clear of the other bands, so no split-off energy is given."]}, "run_times": {"this_property": ["r²SCAN single point, 2 runs (80 atoms): 5 s (16 k-points) and 22 s (75 k-points) on 16 vCPUs.", "r²SCAN single point with band energies, 2 runs (80 atoms, 16 k-points): 29 s (bands at 67 k-points) and 36 s (bands at 27 k-points) on 16 vCPUs (Intel Xeon).", "r²SCAN+SOC single point with band energies (80 atoms, 16 k-points, with a search for the band edges over many further k-points): 54 s on 16 vCPUs (Intel Xeon).", "Together these used 39 vCPU-minutes."]}}